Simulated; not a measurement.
{"conductor": "Al3Sc (L12)", "boundary": "Σ17 (410)[001] symmetric tilt boundary", "disorientation_deg": 28.1, "series": ["The resistance of grain boundaries in Al3Sc (L12): symmetric tilt about [001]", "The resistance of the Σ17 (410)[001] symmetric tilt boundary in cubic conductors"], "method": "Landauer transmission at zero bias between two semi-infinite perfect crystals, from plane-wave PAW DFT in our DFT code, in r²SCAN, PBEsol and LAK (the meta-GGA of Lebeda, Aschebrock and Kümmel), all on one structure. The junction's potential comes from a slab of 202 atoms, with about 15 Å or more of each crystal, k-points that span 38 Å or more, a Gaussian smearing of 0.1 eV and no search for lower electronic states. The program then solved that slab again with Fermi–Dirac occupations at 300 K, on k-points that it chose for an error of 1% in the resistance (65 inequivalent ones in r²SCAN, where the table of runs counts the first run's). Each crystal's potential comes from a bulk run of its own. The plane waves fade out smoothly around 330 eV in r²SCAN, 300 eV in PBEsol and 570 eV in LAK. The conductance per area, G, is averaged over the electrons' energies at 300 K, with the atoms at rest, and is summed over 323 inequivalent k-points in r²SCAN, which the program refined. With G₁ and G₂ the perfect crystals' ballistic conductances, the specific resistance is 1/G − (1/G₁ + 1/G₂)/2, a formula that takes the arriving electrons' directions to be randomised. 1 fΩ m² is 10⁻¹⁵ Ω m².", "structure_found_by": "The clean boundary is flat, ordered and at 0 K. 5,589 trials on interatomic potentials, ranked by the learned potential PET-MAD, proposed its forms, at the crystal's own composition. r²SCAN relaxed the best in a periodic bicrystal, whose boundaries are about 14 Å apart, and this is the lowest that ended soundly, or the simplest that ties with it. It was then set between two perfect crystals at r²SCAN's lattice, which were held at the offset of that bicrystal's grains, and r²SCAN relaxed the 21 Å between them again, in a slab with about 7 Å or more of each.", "tests": "On 15 ordered grain boundaries in 11 conductors, 25 Å of each crystal in the slab changed the resistance by at most 0.5%. Relaxing a region about 10 Å thicker around each of those boundaries changed its resistance by at most 2%. As a second code, SIESTA with TBtrans repeated 200 of our smaller ordered boundaries in PBEsol, on the same structures and by the same formula. Of those, 95 had a guest, and 183 were drawn at random. It gave no result on 2 more. Our DFT code's whole resistance differed from SIESTA's by a median 1.3%, and by at most 20%.", "lab_check": "We found no usable measurement of the resistance of a boundary or fault in such a compound. On elemental metals' clean boundaries this method missed its lab check, as in earlier studies, since real polycrystals resisted up to several times as much.", "results": {"r²SCAN": {"specific_resistance_fOhm_m2": 1.89, "conductance_per_fOhm_m2": 0.2762, "perfect_crystal's_ballistic_conductance_per_fOhm_m2": 0.579, "percent_of_channels_reflected": 52.3, "program's_estimate_of_the_k_sum's_error_in_the_conductance_percent": 0.7}, "PBEsol": {"specific_resistance_fOhm_m2": 1.84, "conductance_per_fOhm_m2": 0.2808, "perfect_crystal's_ballistic_conductance_per_fOhm_m2": 0.582, "percent_of_channels_reflected": 51.7, "program's_estimate_of_the_k_sum's_error_in_the_conductance_percent": 0.7}, "LAK": {"specific_resistance_fOhm_m2": 1.89, "conductance_per_fOhm_m2": 0.2764, "perfect_crystal's_ballistic_conductance_per_fOhm_m2": 0.579, "percent_of_channels_reflected": 52.2, "program's_estimate_of_the_k_sum's_error_in_the_conductance_percent": 0.7}}, "range_across_methods_as_percent_of_their_mean": 2.7, "resistivity_that_one_such_boundary_across_a_line_every_10_nm_would_add_uOhm_cm": {"r²SCAN": 18.9, "PBEsol": 18.4, "LAK": 18.9}, "copper_calculated_likewise": {"boundary": "Σ5 (210)[001] symmetric tilt boundary", "specific_resistance_fOhm_m2": {"r²SCAN": 0.142, "PBEsol": 0.14, "LAK": 0.146}, "this_boundary's_over_that": {"r²SCAN": 13, "PBEsol": 13, "LAK": 13}}, "the_boundary": {"about": "In r²SCAN, for the clean boundary in the periodic bicrystal. A bond joins unlike atoms within 3.61 Å. An atom is disturbed if its neighbours lie, as a root mean square, over a tenth of the shortest bond from their places in either grain.", "lattice_constants_A": [4.087, 4.087, 4.087], "energy_J_m2": 0.889, "excess_volume_A3_per_A2": 0.21, "repeat's_area_A2": 68.9, "the_boundary's_plane_is": "a glide plane", "disturbed_atoms_per_nm2": 32.0, "net_bonds_missing_per_nm2": 2.9, "shortest_distances_A": {"bicrystal": {"Al–Al": 2.55, "Al–Sc": 2.78, "Sc–Sc": 3.55}, "bulk": {"Al–Al": 2.89, "Al–Sc": 2.89, "Sc–Sc": 4.09}}}, "its_electrons": {"method": "r²SCAN", "percent_reflected_at_0.15_eV_below_the_Fermi_level_at_it_and_0.15_eV_above": [52, 52, 51]}, "structure": {"repeat_in_the_plane_A": [[4.0866, 0.0, 0.0], [0.0, 16.8495, 0.0]], "lower_crystal": {"fills_the_heights_below_A": 3.822, "vectors_A": [[4.0866, 0.0, 0.0], [0.0, 16.8495, 0.0], [0.0, -3.9646, 0.9911]], "atoms_A": [["Sc", -1.022, 14.619, 6.548], ["Al", 1.022, 12.637, 7.044], ["Al", 1.022, 15.115, 8.53], ["Al", -1.022, 13.133, 9.026]]}, "atoms_between_A": [["Al", 3.065, 16.102, 4.08], ["Al", 1.022, 7.687, 4.076], ["Al", 1.022, 14.122, 4.582], ["Sc", 3.065, 5.706, 4.565], ["Al", 3.065, 12.143, 5.081], ["Al", 1.022, 3.717, 5.059], ["Al", 1.022, 10.168, 5.566], ["Sc", 3.065, 1.738, 5.561], ["Al", 3.065, 8.186, 6.054], ["Al", 1.022, 16.596, 6.064], ["Al", 1.022, 6.202, 6.543], ["Sc", 3.065, 14.611, 6.585], ["Al", 1.022, 12.635, 7.081], ["Al", 3.065, 4.22, 7.035], ["Sc", 3.065, 10.661, 7.566], ["Al", 1.022, 2.229, 7.529], ["Al", 1.022, 8.683, 8.031], ["Al", 3.065, 0.249, 8.034], ["Sc", 3.065, 6.691, 8.527], ["Al", 1.022, 15.107, 8.561], ["Al", 1.022, 4.705, 9.037], ["Al", 3.065, 13.123, 9.087], ["Sc", 3.065, 2.721, 9.49], ["Al", 1.022, 11.148, 9.569], ["Al", 3.065, 9.164, 10.037], ["Al", 1.022, 0.774, 10.035], ["Al", 1.022, 7.201, 10.467], ["Sc", 3.065, 15.645, 10.525], ["Al", 3.065, 5.139, 10.995], ["Al", 1.022, 13.578, 11.105], ["Sc", 3.065, 11.594, 11.576], ["Al", 1.022, 3.184, 11.566], ["Al", 3.065, 1.388, 11.96], ["Al", 1.022, 9.692, 12.06], ["Sc", 3.065, 7.599, 12.45], ["Al", 1.022, 16.033, 12.46], ["Al", 1.022, 5.616, 12.701], ["Al", 3.065, 14.068, 12.923], ["Sc", 3.065, 3.806, 13.774], ["Al", 3.065, 16.57, 13.93], ["Al", 1.022, 1.653, 14.064], ["Al", 3.065, 10.078, 14.11], ["Al", 1.022, 8.145, 14.244], ["Sc", 1.022, 12.231, 14.4], ["Al", 1.022, 5.644, 15.251], ["Al", 3.065, 14.041, 15.473], ["Al", 3.065, 7.608, 15.714], ["Sc", 1.022, 16.023, 15.724], ["Al", 3.065, 1.267, 16.114], ["Al", 1.022, 9.812, 16.214], ["Al", 3.065, 11.608, 16.608], ["Sc", 1.022, 3.169, 16.598], ["Al", 3.065, 5.154, 17.069], ["Al", 1.022, 13.564, 17.179], ["Sc", 1.022, 7.22, 17.649], ["Al", 3.065, 15.626, 17.707], ["Al", 3.065, 9.199, 18.139], ["Al", 1.022, 0.739, 18.137], ["Al", 3.065, 2.724, 18.605], ["Sc", 1.022, 11.146, 18.684], ["Al", 1.022, 4.698, 19.087], ["Al", 3.065, 13.13, 19.137], ["Al", 3.065, 6.683, 19.613], ["Sc", 1.022, 15.115, 19.647], ["Al", 1.022, 8.674, 20.14], ["Al", 3.065, 0.259, 20.143], ["Al", 3.065, 10.653, 20.645], ["Sc", 1.022, 2.236, 20.608], ["Al", 3.065, 4.21, 21.093], ["Al", 1.022, 12.645, 21.139], ["Al", 3.065, 14.627, 21.631], ["Sc", 1.022, 6.186, 21.589], ["Al", 1.022, 16.611, 22.12], ["Al", 3.065, 8.171, 22.111], ["Al", 3.065, 1.743, 22.608], ["Sc", 1.022, 10.163, 22.613], ["Al", 1.022, 3.719, 23.093], ["Al", 3.065, 12.142, 23.115], ["Al", 3.065, 5.697, 23.592], ["Sc", 1.022, 14.131, 23.609], ["Al", 1.022, 7.677, 24.094], ["Al", 3.065, 16.112, 24.098]], "upper_crystal": {"fills_the_heights_above_A": 24.352, "vectors_A": [[-4.0866, 0.0, 0.0], [0.0, -16.8495, 0.0], [0.0, 3.9646, 0.9911]], "atoms_A": [["Sc", 5.108, 2.23, 20.635], ["Al", 3.065, 4.212, 21.131], ["Al", 3.065, 1.735, 22.617], ["Al", 5.108, 3.717, 23.113]]}}, "run_times": ["r²SCAN relaxation between two leads, in our DFT code (138 atoms): 10 s on one H200.", "r²SCAN transmission in our DFT code (202 atoms): 138 s on one H200.", "PBEsol transmission in our DFT code (202 atoms): 151 s on one H200.", "LAK transmission in our DFT code (202 atoms): 292 s on one H200."]}